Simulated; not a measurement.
{"step": "H in the O vacancy → the vacancy + H on a nearby anion, in a cell of charge +1", "site": "a vacancy of O", "place": "2.0 Å into the amorphous Al₂O₃ from interface 2, amorphous InGaZnO₄ over amorphous Al₂O₃", "stack": "amorphous Al₂O₃ on amorphous InGaZnO₄", "series": ["the reactions of one O vacancy (at O73, a vacancy of O) in a stack of amorphous Al₂O₃ on amorphous InGaZnO₄, by the reagent", "the step H in the O vacancy → the vacancy + H on a nearby anion, in a cell of charge +1, at the O vacancy of amorphous Al₂O₃ in a stack of amorphous Al₂O₃ on amorphous InGaZnO₄, by its depth at interface 2, amorphous InGaZnO₄ over amorphous Al₂O₃", "H in the O vacancy → the vacancy + H on a nearby anion, in a cell of charge +1, at the vacancy that O73 leaves in a stack of amorphous Al₂O₃ on amorphous InGa₃Zn₂O₈, and in stacks made from the same glass, by the channel's share of In among In and Ga"], "model": "The clean cell has 270 atoms and is 11.0 × 11.0 Å in the plane. It repeats 14 Å of amorphous InGaZnO₄ and 11 Å of amorphous Al₂O₃, with no vacuum. The periodic stack has 14 Å of amorphous InGaZnO₄ and 11 Å of amorphous Al₂O₃, with two abrupt interfaces and no hydrogen. Both glasses were melted and quenched together, with walls to keep their cations from mixing, on the learned potential NEP89, and then annealed on the learned potential PET-MAD, while a restraint kept the layers from polarising along the normal. This one was chosen from 8 that r²SCAN relaxed, by their energies, gaps, built-in fields and odd coordinations. r²SCAN aged it by keeping whichever of 630 local disturbances lowered it, and relaxed its atoms and its period at a fixed area. The disorder of so small a cell leaves a built-in field of about 0.4 V/nm in the amorphous InGaZnO₄, in r²SCAN. It is one model of many possible local structures.", "method": "Plane-wave PAW DFT in our DFT code, with waves that fade out about a cutoff of 510 eV and end at 561, the one k-point (¼, ¼, ¼) and 0.01 eV of Gaussian smearing. A model of springs sketched routes for this step, with its possible partners and the sides from which they meet. A learned potential followed those, and proposed 4 routes. The meta-GGA r²SCAN took a single point at each one's top, and relaxed the ends of each, with all atoms free in a fixed lattice. It ran a climbing-image nudged elastic band of five inner images on 1 of them. The screened hybrid HSE06 then relaxed that route's ends and band again. The values in the double range-separated hybrid HISS are single points on HSE06's structures. A charge's periodic images are removed by this study's own solution of Komsa and Pasquarello's model for layered dielectrics. A band edge is the bulk's in the same functional, lined up by the potential in its layer. Every functional's start, top and end were solved with a search for lower electronic states. This is one step at one site of one model, and another mechanism can be lower. The energies have no vibrations, tunnelling or temperature.", "known_errors": "Against 10 measured activation energies of H₂'s reaction with dangling bonds and of the H's loss, with zero-point terms, HSE06 was 0.35 eV off on average (16% of their size). That missed our marks, but beat predicting no change between like cases. The others' mean misses were: HISS 0.36 eV (17%), r²SCAN 0.39 eV (18%). At the Si and Ge of a channel, its barriers counted from H₂ in the gas were on average 0.33 eV too low (21%), and its energies to free an H atom 0.48 eV too high (18%). Some of the measured barriers count from H₂ dissolved in the oxide, which could move that first error by 0.1 eV (6%) either way. Those are all in Si, SiGe, SiC or SiO₂, and no other material's, passivant's or step's energy was checked. In 162 cases drawn at random, a wider search from another seed found a top over 0.1 eV lower in r²SCAN for 11, by up to 1.05 eV (65% of its barrier). In 124 cases, VASP's r²SCAN barrier on the same structures differed by 0.01 eV on average (0.9%).", "notes": ["In HSE06 and r²SCAN the program warned that an end may lie above its minimum, which would make the barrier from it too low.", "The two paths differ in whether O82–Al149 and O82–Al176 change, so some of the functionals' spread may come from that."], "conventions": "The reaction energy is the end's less the start's. Each is this route's own local minimum, with the reactants or the products side by side, and their lowest form can lie well under it. Atoms keep their numbers in the clean stack, but for added ones and the site's own H, which follow those, and z runs across the layers. Each near atom is given in one periodic image, so a bond may cross the cell's edge. An IAO charge is an atom's charge in our DFT code's intrinsic atomic orbitals. This thin cell's gap is wider than the bulk's, so it can hold a carrier on atoms that it would leave in a thick layer.", "bonds_in_HSE06": {"broken": ["O139–Al142", "Al160–H271", "Al166–H271"], "formed": ["O139–H271", "Al160–Al166"]}, "barrier_eV": {"HSE06": 2.69, "HISS": 2.93, "r²SCAN": 2.79}, "reverse_barrier_eV": {"HSE06": 0.58, "HISS": 0.63, "r²SCAN": 0.49}, "reaction_energy_eV": {"HSE06": 2.11, "HISS": 2.3, "r²SCAN": 2.3}, "agreement_of_the_functionals": {"spread_of_the_barrier": "0.24 eV, or 9% of HSE06's barrier", "all_give_the_reaction_energy_one_sign": true}, "paths": {"HSE06": {"distance_along_it_angstrom": [0.0, 0.83, 1.67, 2.66, 3.69, 4.89, 5.84], "uncorrected_energy_eV": [0.0, 0.14, 0.5, 2.69, 2.49, 2.16, 2.12], "lengths_angstrom": {"O139–Al142": [2.02, 2.08, 2.51, 2.98, 2.88, 2.73, 2.76], "O139–H271": [2.65, 2.63, 2.26, 1.15, 0.99, 0.98, 0.99], "Al160–Al166": [3.37, 3.36, 3.24, 2.94, 2.75, 2.7, 2.7], "Al160–H271": [1.71, 1.7, 1.64, 2.11, 2.73, 3.7, 3.98], "Al166–H271": [1.81, 1.81, 1.81, 1.77, 2.01, 2.12, 2.17]}}, "r²SCAN": {"distance_along_it_angstrom": [0.0, 0.86, 1.61, 2.5, 3.58, 4.6, 5.55], "uncorrected_energy_eV": [0.0, 0.15, 0.77, 2.81, 2.71, 2.4, 2.33], "lengths_angstrom": {"O82–Al149": [2.14, 2.12, 2.13, 2.14, 2.61, 2.62, 2.64], "O82–Al176": [2.6, 2.64, 2.67, 2.65, 2.1, 2.08, 2.07], "O139–Al142": [2.01, 2.11, 2.57, 2.97, 2.8, 2.71, 2.75], "O139–H271": [2.66, 2.6, 2.11, 1.12, 0.99, 0.98, 0.99], "Al160–Al166": [3.36, 3.34, 3.17, 2.92, 2.75, 2.7, 2.71], "Al160–H271": [1.71, 1.69, 1.65, 2.17, 2.83, 3.67, 3.98], "Al166–H271": [1.8, 1.81, 1.8, 1.79, 2.01, 2.11, 2.17]}}}, "hydrogen's_vibrations_in_r²SCAN": {"moving_atoms_with_all_others_held": ["H271"], "harmonic_modes_per_cm": {"start": [754, 959, 1657], "top": ["144i", 853, 1851], "end": [1098, 1172, 2976]}, "zero_point_energy_to_add_eV": {"barrier": {"H": -0.041, "D": -0.029}, "reverse_barrier": {"H": -0.158, "D": -0.111}, "reaction_energy": {"H": 0.116, "D": 0.082}}}, "rates": {"about": "Estimates as (kT/h) exp(−barrier/kT), with any zero-point term above, and with no entropy or tunnelling. They are for atoms that already lie as at that end, so the supply of a reactant isn't in them. A barrier under 0.15 eV has none, nor has a path with no top between its ends, or an end that is held or that lies over a dip. The isotope ratio is from the harmonic partition functions of the modes above. An error of 0.1 eV is a factor of 18 at 125 °C, and of 6 at 400 °C.", "forward at 125 °C": {"log10_per_second": {"HSE06": -20.6, "HISS": -23.7, "r²SCAN": -21.9}, "spread_in_decades": 3.1, "rate_over_that_with_D_for_every_moving_H": 1.5}, "forward at 400 °C": {"log10_per_second": {"HSE06": -6.7, "HISS": -8.5, "r²SCAN": -7.4}, "spread_in_decades": 1.8, "rate_over_that_with_D_for_every_moving_H": 1.4}, "reverse at 125 °C": {"log10_per_second": {"HSE06": 7.6, "HISS": 6.9, "r²SCAN": 8.7}, "spread_in_decades": 1.8, "rate_over_that_with_D_for_every_moving_H": 3.8}, "reverse at 400 °C": {"log10_per_second": {"HSE06": 10.0, "HISS": 9.6, "r²SCAN": 10.7}, "spread_in_decades": 1.1, "rate_over_that_with_D_for_every_moving_H": 2.3}}, "electrons_in_HSE06": {"gap of amorphous InGaZnO₄, eV": 2.62, "start": {"iao_charges": {"H271": -0.25, "Al160": 1.28, "Al166": 1.31, "O139": -0.88}}, "top": {"iao_charges": {"H271": 0.25, "Al160": 0.89, "Al166": 1.16, "O139": -0.82}, "localised orbitals over the valence edge of amorphous InGaZnO₄": [{"eV": 1.74, "spin": "both", "filling": 1.0, "largest_shares": {"H271": 0.23, "Al160": 0.21, "O139": 0.14, "Al166": 0.11}}]}, "end": {"iao_charges": {"H271": 0.36, "Al160": 0.91, "Al166": 0.96, "O139": -0.77}, "localised orbitals over the valence edge of amorphous InGaZnO₄": [{"eV": 1.66, "spin": "both", "filling": 1.0, "largest_shares": {"Al160": 0.32, "Al166": 0.29, "O135": 0.08}}]}}, "ends_in_HSE06": {"start": [{"atom": "H271", "bonds_angstrom": {"Al160": 1.707, "Al166": 1.81}, "bond_angles_degrees": [147.2]}, {"atom": "Al160", "bonds_angstrom": {"H271": 1.707, "O244": 1.755, "O194": 1.761, "O89": 1.767}, "bond_angles_degrees": [97.5, 106.3, 109.4, 112.0, 115.1, 116.4]}, {"atom": "Al166", "bonds_angstrom": {"O139": 1.703, "O209": 1.71, "O208": 1.771, "H271": 1.81}, "bond_angles_degrees": [97.9, 100.1, 110.5, 113.3, 114.6, 119.1]}, {"atom": "O139", "bonds_angstrom": {"Al166": 1.703, "Al151": 1.827, "Al142": 2.021}, "bond_angles_degrees": [114.4, 119.4, 124.0]}], "end": [{"atom": "H271", "bonds_angstrom": {"O139": 0.987}}, {"atom": "Al160", "bonds_angstrom": {"O244": 1.824, "O194": 1.824, "O89": 1.833, "Al166": 2.704}, "bond_angles_degrees": [89.7, 100.3, 101.0, 109.9, 120.7, 130.4]}, {"atom": "Al166", "bonds_angstrom": {"O209": 1.772, "O139": 1.782, "O208": 1.829, "Al160": 2.704}, "bond_angles_degrees": [96.4, 102.9, 103.7, 105.4, 105.9, 138.7]}, {"atom": "O139", "bonds_angstrom": {"H271": 0.987, "Al166": 1.782, "Al151": 1.826}, "bond_angles_degrees": [99.2, 111.9, 127.9]}]}, "near_atoms_in_HSE06_angstrom": {"start": {"H271": [0.23, -0.11, 0.9], "O139": [-1.22, 1.51, -0.62], "Al166": [-0.72, 1.42, 1.01], "Al160": [1.75, -0.88, 1.07], "O255": [-0.5, -1.98, -0.92], "Al151": [-0.02, 1.15, -1.94], "Al175": [-1.94, -1.15, -1.62], "O244": [2.3, -1.76, -0.34], "O236": [1.32, 2.16, -1.17], "O208": [0.54, 2.53, 1.59], "O125": [-1.4, 0.13, -2.7], "O194": [2.67, 0.56, 1.51], "O209": [-2.03, 1.37, 2.11], "O123": [-3.06, -0.36, -0.51], "Al181": [1.71, 1.62, 2.56], "O135": [0.73, 0.49, 3.44], "O89": [1.76, -2.02, 2.41], "Al142": [-3.22, 1.51, -0.88], "O233": [-0.32, 2.74, -3.01], "O111": [-2.77, 3.1, -1.75], "O108": [-1.0, 4.27, 0.12], "Al185": [0.51, 4.27, 1.06], "Al141": [-1.1, 3.87, -1.71], "In32": [-1.34, 0.86, 4.09]}, "top, those over 0.1 Å from the start": {"H271": [0.0, 0.0, 0.0], "O139": [-0.73, 0.75, -0.48], "Al166": [-0.58, 1.15, 1.22], "Al160": [1.61, -0.81, 1.09], "Al151": [0.06, 1.12, -2.07], "Al175": [-1.89, -1.03, -1.59], "O236": [1.31, 2.24, -1.3], "O125": [-1.38, 0.16, -2.8], "O123": [-3.16, -0.24, -0.63], "Al142": [-3.58, 1.53, -0.89], "O111": [-2.66, 2.87, -1.61]}, "end, those over 0.1 Å from the start": {"H271": [-1.74, 0.71, -0.55], "O139": [-0.94, 1.29, -0.51], "Al166": [-0.46, 1.02, 1.18], "Al160": [1.55, -0.78, 1.1], "Al151": [0.08, 1.12, -2.01], "Al175": [-1.94, -1.15, -1.75], "O209": [-1.97, 1.29, 2.07], "O123": [-3.05, -0.15, -0.72], "O135": [0.82, 0.58, 3.62], "Al142": [-3.64, 1.63, -0.98], "O111": [-2.74, 3.02, -1.7], "Al185": [0.48, 4.16, 1.11]}}, "other_routes_in_r²SCAN": ["Its end relaxed to the start's bonds, or most of the way.", "Its end relaxed to the start's bonds, or most of the way.", "Its end relaxed to the start's bonds, or most of the way."], "run_times": ["r²SCAN relaxation in our DFT code (270 atoms): 71 s on 16 vCPUs (AMD EPYC).", "r²SCAN single point with a search for lower states in our DFT code, 4 runs (270 atoms): 135 to 384 s each on 16 vCPUs (AMD EPYC, Intel Xeon).", "sketches of the reaction's routes from a model of springs: 8 s on 2 vCPUs (AMD EPYC).", "searches for saddles and their ends with a learned potential, and not DFT (270 atoms): 37 s on one shared H100.", "r²SCAN single point in our DFT code, 4 runs (270 atoms): 60 to 72 s each on 16 vCPUs (AMD EPYC).", "r²SCAN relaxation of a reaction's end in our DFT code, 8 runs (270 atoms): 75 to 582 s each on 16 vCPUs (AMD EPYC, Intel Xeon).", "r²SCAN elastic band in our DFT code (270 atoms): 1,570 s on 16 vCPUs (AMD EPYC).", "HSE06 relaxation in our DFT code (270 atoms): 19 s on one H200.", "HSE06 single point with a search for lower states in our DFT code, 4 runs (270 atoms): 35 to 38 s each on one H200.", "HSE06 relaxation of a reaction's end in our DFT code, 2 runs (270 atoms): 16 to 20 s each on one H200.", "HSE06 elastic band in our DFT code (270 atoms): 112 s on one H200.", "HISS single point with a search for lower states in our DFT code, 3 runs (270 atoms): 54 to 83 s each on one H200.", "HISS single point with a search for lower states in our DFT code (270 atoms): 63 s on one H100.", "r²SCAN displacements of hydrogen in our DFT code, 3 runs (270 atoms): 202 to 320 s each on 16 vCPUs (AMD EPYC, Intel Xeon)."]}